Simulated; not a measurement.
{"formula": "Ra3CdSi2O8", "space_group": "P-3m1", "property": "orbital make-up of the electronic states", "method": {"name": "r²SCAN, with Löwdin's projections of the states", "program": "our DFT code", "known_error": "In our tests on 61 crystals, our DFT code and VASP agreed within 0.05 eV on a centre and 1 point on a share nine times in ten, but another choice of orbitals often changes a share by 10 to 60% of itself, and typically moves a centre by 0.1 eV, or by 0.3 for an early metal's d and 0.7 for a metal's p."}, "notes": ["Our DFT code projects the states on free atoms' orbitals, made orthogonal by Löwdin's method, and our own script averages over energy, so counts and shares are approximate.", "A shell's centre is the mean energy of the middle 80% of its filled states, over all its element's atoms, and its marks are the means around their 10% and 90% points. Its count includes its share of the bonds, so a formally empty shell has one too.", "What a shell has below the lowest energy that is counted, as in the 2s bands of N, O and F, is left out, so its count can be short.", "In our tests against measurement (in arXiv:1505.05245 and arXiv:2007.11150), r²SCAN put the d states of Zn and Cd 1.6 to 3.2 eV too high.", "Energies are from the valence-band top, and states are counted down to −12 eV, or −17 for Cd 4d. A shell may have gaps between its marks, so its centre is a mean and needn't be a level. Weight in a distant band can pull a mark far out, and the centre too.", "The shares of the highest filled and the lowest empty state are means over any states that are degenerate with them. Those within 0.3 eV can differ, since a flatter band nearby can outweigh that state.", "The empty d shell of Ra is projected on for the shares, and not for the counts.", "The d shell of Ra is wide enough to take in part of the neighbours' states, so its weight in the filled states can be too high.", "The values leave out spin–orbit coupling.", "The remaining notes are on the crystal's structure and ground state.", "Nearly all the compounds of Ra from which the hull is built are copies of like elements' compounds, so a missing competing phase is likelier than usual.", "The gap in r²SCAN is typically 20 to 30% too narrow, by our tests."], "caution": "Some of these results are doubtful; see the notes after them.", "structure": {"cell": {"a": 5.828, "c": 7.553}, "sites": [["Ra", "1a", 0, 0, 0], ["Ra", "2d", "1/3", "2/3", 0.3249], ["Cd", "1b", 0, 0, 0.5], ["Si", "2d", "1/3", "2/3", 0.7696], ["O", "2d", "1/3", "2/3", 0.9818], ["O", "6i", 0.1809, 0.8191, 0.6893]], "relaxed_in": "r²SCAN", "starting_structure": "a guess, made by putting other elements into another crystal's structure, with its cell estimated from like compounds, by learned potentials and a fit to DFT's volumes"}, "values": {"filled_shells": {"Cd 4d": {"electrons_per_atom": 9.9, "centre_eV": -6.69, "lower_mark_eV": -7.2, "upper_mark_eV": -4.9}, "Si 3p": {"electrons_per_atom": 0.9, "centre_eV": -3.42, "lower_mark_eV": -6.8, "upper_mark_eV": -1.8}, "O 2p": {"electrons_per_atom": 5.3, "centre_eV": -1.95, "lower_mark_eV": -5.1, "upper_mark_eV": -0.4}}, "shares_within_0.3_eV_of_the_valence_band_top_percent": {"O 2p": 94, "Ra 6d": 3, "the rest": 2}, "shares_within_0.3_eV_of_the_conduction_band_bottom_percent": {"O 2p": 7, "Ra 6d": 1, "the rest": 93}, "shares_of_the_highest_filled_state_percent": {"O 2p": 96, "Ra 6d": 1, "the rest": 3}, "shares_of_the_lowest_empty_state_percent": {"O 2p": 4, "the rest": 96}}, "ground_state": {"method": "r²SCAN", "program": "our DFT code", "energy_above_hull_meV_per_atom": 1, "magnetic_order": "none"}, "notes_on_the_results": {"notes": ["The rest of the states lies in shells that aren't named, such as most elements' outer s, or in no orbital, as between the atoms. At the conduction-band bottom it is so large that the named shells are a poor description. Most metals' empty p shells aren't projected on, so their neighbours' counts and shares take in part of that weight."]}, "run_times": {"this_property": ["Our DFT code, r²SCAN single point with density of states, 2 runs (14 atoms, 100 k-points, 968-point k-mesh for the density of states): 11 to 15 s each on 16 vCPUs.", "Of these, the runs added for the analysis of the shells (methods run: r²SCAN) used 4.0 vCPU-minutes.", "Of these, the runs added for the analysis of the band edges (methods run: r²SCAN) used 2.9 vCPU-minutes.", "A calculation may also rest on runs that weren't added for it."]}}